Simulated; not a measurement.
{"formula": "Na4Cu3FeO8", "space_group": "R-3m", "property": "relaxed structure and formation energy", "method": {"name": "r²SCAN+U (U = 2.5 eV on Fe)", "program": "dft", "known_error": "On oxides and halides with a U in our tests, it missed measured formation enthalpies by 0.03 eV per atom and volumes by 1% on average. Its competing phases and elements may have used any of our builds. Put on one zero, their energies agreed within 0.13 meV per atom in nine of ten, but about one magnetic run in fifty ended in another state."}, "notes": ["A learned potential took the relaxation's first steps, and DFT finished it. No distortion of lower symmetry was looked for, except any that an order of spins or orbitals brings, so the crystal may be unstable against one.", "The hull is built from a list of measured and predicted phases of these elements, in the same method. Most of those were relaxed by a learned potential and then loosely by DFT, which in a few left the potential's cell as it was.", "The energies of the metals with a U, and of O₂, F₂ and Cl₂, each have a shift that is fitted to measured formation enthalpies.", "A label such as Na1 counts that element's sites, in the structure's order.", "The formation energy is relative to bcc Na, fcc Cu, Fe's fitted energy and O₂'s fitted energy.", "Our list of phases has no other structure of this formula, so none was compared.", "r²SCAN+U can choose the wrong magnetic order, or give one to a crystal that really has none."], "caution": "Some of these results are doubtful; see the notes after them.", "values": {"formation_energy_eV_per_atom": -1.335, "energy_above_hull_meV_per_atom": 38, "band_gap_eV": 0.78, "density_g_per_cm3": 4.75, "volume_Å3_per_atom": 10.18, "magnetic_order": "antiferromagnetic", "kind_of_order_is_decided_in_this_method": true, "net_moment_μB_per_formula_unit": 0.0, "dimensions_of_bonding": 3, "is_polar": false, "nearest_neighbours_Å": {"Cu–O": 2.01, "Fe–O": 2.04, "Na–O": 2.32}, "neighbours": {"Na1": "6 O at 2.32 Å [NaO₆ octahedron, angles 79 to 101°]", "Na2": "6 O (4 at 2.33 and 2 at 2.35 Å) [NaO₆ octahedron, angles 79 to 101°]", "Cu": "6 O (2 at 2.01 and 4 at 2.02 Å) [CuO₆ octahedron, angles 85 to 95°]", "Fe": "6 O at 2.04 Å [FeO₆ octahedron, angles 85 to 95°]", "O1": "3 Cu at 2.01 Å and 3 Na at 2.35 Å", "O2": "2 Cu at 2.02 Å, 1 Fe at 2.04 Å and 3 Na (1 at 2.32 and 2 at 2.33 Å)"}, "shortest_distances_of_other_pairs_Å": {"Na–Na": 2.99, "Cu–Cu": 2.99, "Cu–Fe": 2.99, "Na–Cu": 3.15, "Na–Fe": 3.15}, "lowest_mixture_of_other_formulas": [{"formula": "NaCuO2", "space_group": "C2/m", "share_of_atoms": 0.75, "formation_energy_eV_per_atom": -1.232, "structure_is_from": "the Materials Project"}, {"formula": "NaFeO2", "space_group": "R-3m", "share_of_atoms": 0.25, "formation_energy_eV_per_atom": -1.797, "structure_is_from": "the Materials Project"}], "energy_above_that_mixture_meV_per_atom": 38}, "structure": {"cell": {"a": 5.971, "c": 15.832}, "sites": [["Na", "3a", 0, 0, 0], ["Na", "9e", 0.5, 0, 0], ["Cu", "9d", 0.5, 0, 0.5], ["Fe", "3b", 0, 0, 0.5], ["O", "6c", 0, 0, 0.2325], ["O", "18h", 0.1678, 0.8322, 0.5677]], "relaxed_in": "r²SCAN+U (U = 2.5 eV on Fe)", "before_relaxation": {"source": "a calculated one, made by putting other elements into a structure from the Materials Project or the Crystallography Open Database and relaxing it with the learned potential PET-OMat", "space_group": "R-3m", "cell": {"a": 6.078, "c": 16}, "sites": [["Na", "3a", 0, 0, 0], ["Na", "9e", 0.5, 0, 0], ["Cu", "9d", 0.5, 0, 0.5], ["Fe", "3b", 0, 0, 0.5], ["O", "6c", 0, 0, 0.2321], ["O", "18h", 0.1666, 0.8334, 0.5669]]}}, "notes_on_the_results": {"notes": ["Through its 6 O, Na1 shares edges with 6 Na and 6 Cu, and corners with 6 Fe. Through its 6 O, Na2 shares edges with 6 Na, 4 Cu and 2 Fe, and corners with 6 Cu. Through its 6 O, Cu shares edges with 6 Na, 4 Cu and 2 Fe, and corners with 6 Na. Through its 6 O, Fe shares edges with 6 Na and 6 Cu, and corners with 6 Na.", "Occupations of the d shells' natural orbitals, out of 1 for each spin, with U = 2.5 eV on Fe: Fe, majority 1.00 × 3, 0.99 × 2 and minority 0.28 × 2, 0.08 × 3.", "Whether the band gap is direct is left open, since the calculated cell, of 32 atoms, is nearly 8 copies of a smaller one, whose bands it folds together.", "The crystal has moments on Cu, which has no U, and in our tests on such compounds the gap in r²SCAN+U was typically a third of HSE06's."]}, "run_times": {"relaxation_and_ground_state": ["The learned potential PET-OMat, first guess at the structure, which DFT may not use (16 atoms): 7 s on 4 vCPUs (Intel Xeon).", "r²SCAN+U single point, 6 runs (16 atoms): from 6 s (5×5×5 k-mesh, light settings) to 20 s (4×4×4 k-mesh, spin-polarised) on 4 vCPUs, summing to 86 s.", "r²SCAN+U single point, 9 runs (spin-polarised): from 6 s to 44 s (both of those: 32 atoms, 64 k-points, light settings) on 16 vCPUs, summing to 3.0 min.", "r²SCAN+U search for the lowest filling of the orbitals (16 atoms, 16 k-points, spin-polarised, light settings): 25 s on 4 vCPUs (Intel Xeon).", "r²SCAN+U relaxation (16 atoms, 5×5×5 k-mesh, spin-polarised, 6 steps): 13 s on 16 vCPUs (Intel Xeon).", "r²SCAN+U single point (16 atoms, 4×4×4 k-mesh, spin-polarised): 44 s on 4 vCPUs (Intel Xeon).", "r²SCAN+U single point with band energies, 2 runs (32 atoms, 200 k-points, spin-polarised): 45 s (bands at 48 k-points) and 56 s (bands at 22 k-points) on 16 vCPUs (Intel Xeon).", "Together these used 89 vCPU-minutes."]}}